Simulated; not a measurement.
{"formula": "ZrV6Ga6", "space_group": "Immm", "property": "orbital make-up of the electronic states", "method": {"name": "r²SCAN, with Löwdin's projections of the states", "program": "our DFT code", "known_error": "In our tests on 61 crystals, our DFT code and VASP agreed within 0.05 eV on a centre and 1 point on a share nine times in ten, but another choice of orbitals often changes a share by 10 to 60% of itself, and typically moves a centre by 0.1 eV, or by 0.3 for an early metal's d and 0.7 for a metal's p."}, "notes": ["Our DFT code projects the states on free atoms' orbitals, made orthogonal by Löwdin's method, and our own script averages over energy, so counts and shares are approximate.", "A shell's centre is the mean energy of the middle 80% of its filled states, over all its element's atoms, and its marks are the means around their 10% and 90% points. Its count includes its share of the bonds, so a formally empty shell has one too.", "Energies are from the Fermi level, and states are counted down to −17 eV. A shell may have gaps between its marks, so its centre is a mean and needn't be a level. Weight in a distant band can pull a mark far out, and the centre too.", "Densities of states are of both spins, and are converged to about 5%, except beside narrow peaks and in dips. Those at the Fermi level are averaged over about 0.1 eV, so beside a steep edge they take in its tail.", "The rest of the states lies in shells that aren't named, such as most elements' outer s, or in no orbital, as between the atoms. Most metals' empty p shells aren't projected on, so their neighbours' counts and shares take in part of that weight.", "The remaining notes are on the crystal's structure and ground state.", "A non-collinear magnetic order, of which none was calculated, may be lower."], "caution": "The crystal's structure or ground state is in some doubt; see the notes after the results.", "values": {"filled_shells": {"Zr 4d": {"electrons_per_atom": 3.1, "centre_eV": -1.85, "lower_mark_eV": -5.7, "upper_mark_eV": -0.4}, "V 3d": {"electrons_per_atom": 3.9, "centre_eV": -1.46, "lower_mark_eV": -3.7, "upper_mark_eV": -0.4}, "Ga 4s": {"electrons_per_atom": 1.2, "centre_eV": -6.36, "lower_mark_eV": -8.7, "upper_mark_eV": -2.8}, "Ga 4p": {"electrons_per_atom": 2.3, "centre_eV": -2.65, "lower_mark_eV": -6.7, "upper_mark_eV": -0.6}}, "states_at_the_fermi_level_per_eV_per_atom": 0.55, "mean_states_per_eV_per_atom_in_ranges_from_the_fermi_level": {"−1.5 to 0 eV": 1.04, "−0.3 to 0 eV": 0.64, "0 to 0.3 eV": 0.57, "0 to 1.5 eV": 0.59}, "shares_at_the_fermi_level_percent": {"V 3d": 67, "Ga 4p": 19, "Zr 4d": 8, "Ga 4s": 2, "the rest": 5}, "states_at_the_fermi_level_per_eV_per_atom_of_its_element": {"Zr 4d": 0.56, "V 3d": 0.79, "Ga 4s": 0.02, "Ga 4p": 0.23}}, "structure": {"cell": {"a": 5.168, "b": 8.834, "c": 8.884}, "sites": [["Zr", "2a", 0, 0, 0], ["V", "4j", 0.5, 0, 0.2428], ["V", "8k", 0.25, 0.25, 0.25], ["Ga", "4g", 0, 0.3377, 0], ["Ga", "4h", 0, 0.3271, 0.5], ["Ga", "4i", 0, 0, 0.3148]], "relaxed_in": "r²SCAN", "starting_structure": "a calculated one from the Alexandria database"}, "ground_state": {"method": "r²SCAN", "program": "our DFT code", "energy_above_hull_meV_per_atom": 96, "magnetic_order": "ferrimagnetic", "kind_of_order_is_decided_in_this_method": false}, "notes_on_the_results": {"notes": ["Within 1.5 eV of the Fermi level the density of states, per eV and atom and averaged over about 0.1 eV, is highest (1.33) at −0.70 eV. It stays above half of that from −2.03 to −0.18 eV, which reaches beyond those 1.5 eV. Within 1.5 eV of the Fermi level it is lowest (0.40) at +0.75 eV.", "The remaining notes are on the crystal's structure and ground state.", "The magnetic order is undecided, since the lowest states are too close to rank with confidence. Only some starts reach its moments, and DFT often gives such a metal moments that the real one lacks, so this one's may not be real."]}, "run_times": {"this_property": ["Our DFT code, r²SCAN single point with density of states (13 atoms, 8×8×8 k-mesh, 15×15×15 k-mesh for the density of states, spin-polarised): 2.0 min on 16 vCPUs (AMD EPYC)."]}}